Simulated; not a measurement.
{"molecule": "Ga(EtCp)", "what": "How (ethylcyclopentadienyl)gallium ionises, takes up an electron and breaks into ions, in the gas", "formula": "C7H9Ga", "ligands": {"EtCp": "ethylcyclopentadienyl"}, "about": "Each species is calculated as one molecule in vacuum, in its lowest form found. Molecules are chosen to fill series, and some have never been made.", "series": ["The ions of M(EtCp), in the gas", "The ions of GaX, in the gas", "The ions of Ga(EtCp)Meₙ, in the gas", "Ions by the loss of EtCp from M(EtCp), in the gas", "Ions by the loss of X from GaX, in the gas", "Ions by the loss of EtCp from Ga(EtCp)Meₙ, in the gas"], "method": {"program": "PySCF 2.15.1, with density fitting. Our own code converges most of its orbitals, by direct minimisation, moves the atoms, and does some of its sums in a faster order.", "structures": "Relaxed in ωB97X-D3(BJ) and def2-TZVP (def2-SVP on C and H past 12 atoms), with core potentials beyond Kr, and with diffuse s and p functions for an anion. Differences of its forces gave the harmonic vibrations. Hirshfeld's charges and spins rest on spherical, spin-restricted Hartree–Fock atoms in their ground configurations, with fractional fillings.", "search": "A neutral's shapes, conformers and spins were searched with the learned potential OrbMol-v2, and then with DFT. Each ion was relaxed in its likely spins, first in def2-SVP, from the neutral's structure, from forms that the potential proposed and, with up to 8 atoms, from stretched and bent ones. It's the lowest form that any start reached, even if its bonds changed. Other isomers weren't searched for, and may lie lower.", "energies": "Differences of single points on those structures, with all electrons and scalar relativity (X2C), in x2c-TZVPPall with diffuse s, p and d functions (on H, x2c-TZVPall with a diffuse s). Each electronic state is the lowest found in ωB97X-D3(BJ), and the other methods start from it. Open shells are unrestricted, and so is a singlet where that was found to lower it. The main method is ωB97M-V, whose VV10 term is added after convergence, and B2GP-PLYP is a double hybrid. Each species has the spin that is lowest in ωB97M-V, unless all three other functionals put another lower. PBE0, and r²SCAN more so, tend to spread a hole or an extra electron too widely, which makes such ions too stable. An anion counts only if it holds its electron, in ωB97M-V and at its own structure, since the energy of one that doesn't depends on the basis.", "CCSD(T)": "On BHandHLYP's determinant of the same state, in x2c-QZVPPall with diffuse s to f functions (on H, x2c-TZVPPall with diffuse s and p). The empty orbitals are cut to the natural ones with fillings over about 10⁻⁴, and MP2 adds the rest. The valence is correlated, with the outer core of groups 1 to 12 and the filled d shell of groups 13 and 14. It isn't extrapolated to a complete basis.", "shared_terms": "Every method's value includes the same spin–orbit shift, from two-component X2C with Boettger's screening, in a split-valence basis, with 30% exact and 70% non-collinear Slater exchange, whose spin part is scaled where a transition metal's spin would otherwise change. In tests that scaling itself lowered a state by up to 0.14 eV (2% of an ionisation energy), and which states had it isn't recorded. The shift can also miss much of a degenerate level's lowering, which matters most in small radicals of heavy metals. Adiabatic values and thresholds are for 0 K, with the same unscaled zero-point energies. Vertical ones have none. An affinity is positive where the anion lies below the neutral.", "neutrals_whose_search_was_refined_in_PBE0-D3(BJ)_in_dft": ["Ga(EtCp)", "EtCp"]}, "checks_against_measurements": ["On 58 measured vertical ionisation energies of main-group molecules (all closed-shell, and mostly halides, hydrides and organics), ωB97M-V is off by a mean of 0.14 eV (1.3%), which passes the limit of 3% that was set beforehand, as do its trends. It had no case like this one, so this counts as unchecked.", "On 34 measured adiabatic ionisation energies of main-group molecules (mostly small hydrides, halides and alkyls, and none of Ga, In, Sn or Zn), ωB97M-V is off by a mean of 0.16 eV (1.6%), which passes the limit of 3% that was set beforehand, as do its trends. It had no case like this one, so this counts as unchecked.", "On 16 measured thresholds of dissociative ionisation (of halomethanes, three hydrides and three carbonyls), ωB97M-V is off by a mean of 0.25 eV (2.1%), which passes the limit of 3% that was set beforehand, as do its trends. It had no case like this one, so this counts as unchecked.", "Vertical affinities and the other thresholds have no check of their own."], "check_of_the_search": "120 of these molecules, of up to 25 atoms, were drawn at random and calculated again from other starts, with twice the search. Of 63 main-group ones, 59 kept their ionisation energies and adiabatic affinity within 0.05 eV (about 0.5% of an ionisation energy), and in 1 a value changed by over 0.2 eV or only one search found the ion. Of 57 with a transition metal, 54 kept their ionisation energies and adiabatic affinity within 0.05 eV (about 0.5% of an ionisation energy), and in none a value changed by over 0.2 eV or only one search found the ion.", "check_in_a_second_code": "Psi4 1.11 repeated ωB97M-V's single points for 56 small molecules drawn at random, from its own first guess and with no search for the electronic state. Of 99 adiabatic ionisation energies and affinities, 88 agree within 0.02 eV (about 0.2% of an ionisation energy, or 1% of an affinity), and 9 differ by over 0.1 eV. In 8 of those Psi4's total energies are the higher, as they would be if it stopped in a higher state. The median difference is 0.3 meV. ", "doubts": ["One determinant may give only part of the spin–orbit lowering of the free Ga⁻, so thresholds that produce it may be too high.", "Some of these results are doubtful; see the notes after them."], "ionisation": {"vertical_ionisation_energy": {"eV": {"ωB97M-V": 8.38, "PBE0-D3(BJ)": 8.34, "r²SCAN-D4": 8.32, "B2GP-PLYP-D3(BJ)": 8.46, "CCSD(T)": 8.49}, "agreement": "They agree on its sign, and span 0.17 eV (2% of ωB97M-V's).", "of_which_eV": {"spin–orbit": 0.0}}, "adiabatic_ionisation_energy": {"eV": {"ωB97M-V": 7.8, "PBE0-D3(BJ)": 7.73, "r²SCAN-D4": 7.81, "B2GP-PLYP-D3(BJ)": 7.82, "CCSD(T)": 7.95}, "agreement": "They agree on its sign, and span 0.22 eV (3% of ωB97M-V's).", "of_which_eV": {"zero-point": -0.05, "spin–orbit": 0.0}}, "the_ion's_relaxation_from_the_neutral's_structure_in_ωB97M-V_eV": -0.53, "the_orbital_that_is_emptied_in_ωB97M-V": {"percent_on": {"C 2p": 87, "Ga 4p": 7}, "rms_radius_Å": 1.9, "without_that_electron_it_is_a": "doublet"}}, "attachment": {"notes": ["At the neutral's structure, Ga(EtCp)⁻ isn't bound in these calculations, so no vertical affinity is given.", "The lowest form found of Ga(EtCp)⁻ doesn't hold its electron in ωB97M-V."]}, "breaking": {"a_threshold_is": "The least energy that an electron has to bring, for two parts at rest in their lowest forms. An ion can appear later than that, since no barrier or rate of breaking is calculated, and attachment happens only at the molecule's resonances, which aren't calculated either. A negative threshold means that the step gives out energy. To break a bond into neutrals or an ion pair, an electron usually has to excite the molecule first, which can take several eV more than the energy given. Only the breaks that are listed were calculated, and another, such as one within a ligand or the loss of H2 or HX, may need less.", "breaks": [{"parts": [{"species": "Ga", "name": "gallium atom", "spins": {"Ga": "doublet", "Ga⁺": "singlet", "Ga⁻": "triplet"}, "in_ωB97M-V_eV": {"adiabatic ionisation energy": 5.92, "adiabatic electron affinity": 0.18}}, {"species": "EtCp", "name": "ethylcyclopentadienyl radical", "spins": {"EtCp": "doublet", "EtCp⁺": "triplet", "EtCp⁻": "singlet"}, "in_ωB97M-V_eV": {"adiabatic ionisation energy": 7.92, "adiabatic electron affinity": 1.67}}], "thresholds": [{"bond dissociation energy at 0 K": "Ga(EtCp) → Ga + EtCp", "eV": {"ωB97M-V": 3.51, "PBE0-D3(BJ)": 3.49, "r²SCAN-D4": 3.48, "B2GP-PLYP-D3(BJ)": 3.67, "CCSD(T)": 3.61}, "agreement": "They agree on its sign, and span 0.19 eV (5% of ωB97M-V's).", "of_which_eV": {"zero-point": -0.1, "spin–orbit": -0.07}}, {"dissociative ionisation": "e⁻ + Ga(EtCp) → Ga⁺ + EtCp + 2 e⁻", "eV": {"ωB97M-V": 9.43, "PBE0-D3(BJ)": 9.53, "r²SCAN-D4": 9.64, "B2GP-PLYP-D3(BJ)": 9.61, "CCSD(T)": 9.58}, "agreement": "They agree on its sign, and span 0.21 eV (2% of ωB97M-V's).", "of_which_eV": {"zero-point": -0.1, "spin–orbit": 0.0}, "dissociation_energy_of_Ga(EtCp)⁺_into_these_in_ωB97M-V_eV": 1.63}, {"dissociative ionisation": "e⁻ + Ga(EtCp) → Ga + EtCp⁺ + 2 e⁻", "eV": {"ωB97M-V": 11.44, "PBE0-D3(BJ)": 11.31, "r²SCAN-D4": 11.24, "B2GP-PLYP-D3(BJ)": 11.47, "CCSD(T)": 11.62}, "agreement": "They agree on its sign, and span 0.38 eV (3% of ωB97M-V's).", "of_which_eV": {"zero-point": -0.08, "spin–orbit": -0.07}, "dissociation_energy_of_Ga(EtCp)⁺_into_these_in_ωB97M-V_eV": 3.64}, {"dissociative attachment": "e⁻ + Ga(EtCp) → Ga⁻ + EtCp", "eV": {"ωB97M-V": 3.34, "PBE0-D3(BJ)": 3.16, "r²SCAN-D4": 3.06, "B2GP-PLYP-D3(BJ)": 3.49, "CCSD(T)": 3.35}, "agreement": "They agree on its sign, and span 0.43 eV (13% of ωB97M-V's).", "of_which_eV": {"zero-point": -0.1, "spin–orbit": -0.02}}, {"dissociative attachment": "e⁻ + Ga(EtCp) → Ga + EtCp⁻", "eV": {"ωB97M-V": 1.85, "PBE0-D3(BJ)": 1.88, "r²SCAN-D4": 1.9, "B2GP-PLYP-D3(BJ)": 1.94, "CCSD(T)": 1.88}, "agreement": "They agree on its sign, and span 0.09 eV (5% of ωB97M-V's).", "of_which_eV": {"zero-point": -0.12, "spin–orbit": -0.07}}, {"ion pair": "e⁻ + Ga(EtCp) → Ga⁺ + EtCp⁻ + e⁻", "eV": {"ωB97M-V": 7.76, "PBE0-D3(BJ)": 7.92, "r²SCAN-D4": 8.06, "B2GP-PLYP-D3(BJ)": 7.88, "CCSD(T)": 7.85}, "agreement": "They agree on its sign, and span 0.30 eV (4% of ωB97M-V's).", "of_which_eV": {"zero-point": -0.12, "spin–orbit": 0.0}}]}], "notes": ["In ωB97M-V the lowest dissociative ionisation here is e⁻ + Ga(EtCp) → Ga⁺ + EtCp + 2 e⁻, at 9.43 eV. It's the lowest in the other methods too.", "In ωB97M-V the lowest dissociative attachment here is e⁻ + Ga(EtCp) → Ga + EtCp⁻, at 1.85 eV. It's the lowest in the other methods too."]}, "structures": [{"species": "Ga(EtCp)", "spin": "singlet", "in_ωB97X-D3(BJ)": {"parts": [{"part": "Ga", "count": 1, "Hirshfeld_charge_e": 0.14}, {"part": "EtCp", "count": 1, "distances_Å": {"Ga–C": [2.393, 2.393, 2.396, 2.396, 2.402]}, "Hirshfeld_charge_e": -0.13}], "zero_point_energy_eV": 3.829, "atoms_Å": "Ga 0.000 0.000 0.000; C -1.066 2.138 0.135; C -2.100 1.162 0.090; C -3.143 0.916 1.150; C -4.381 1.800 0.962; C -2.018 0.520 -1.177; C -0.944 1.099 -1.908; C -0.355 2.101 -1.096; H -0.861 2.803 0.975; H -3.440 -0.146 1.132; H -2.704 1.100 2.144; H -4.852 1.614 -0.016; H -4.111 2.867 1.003; H -5.132 1.607 1.746; H -2.674 -0.280 -1.525; H -0.625 0.816 -2.912; H 0.498 2.726 -1.364"}}, {"species": "Ga(EtCp)⁺", "spin": "doublet", "⟨S²⟩_in_ωB97M-V": 0.76, "starts_relaxed": {"by the learned potential": 18, "by DFT": 3}, "in_ωB97X-D3(BJ)": {"parts": [{"part": "Ga", "count": 1, "Hirshfeld_charge_e": 0.51, "Hirshfeld_spin": 0.08}, {"part": "EtCp", "count": 1, "distances_Å": {"Ga–C": [2.691, 2.701, 2.718, 2.73, 2.73]}, "Hirshfeld_charge_e": 0.49, "Hirshfeld_spin": 0.92}], "zero_point_energy_eV": 3.777, "atoms_Å": "Ga 0.000 0.000 0.000; C -0.731 2.408 -0.953; C -1.587 2.199 0.187; C -1.620 2.976 1.453; C -0.475 3.965 1.656; C -2.476 1.073 -0.132; C -2.223 0.684 -1.429; C -1.135 1.530 -1.956; H 0.029 3.184 -1.041; H -2.596 3.502 1.471; H -1.694 2.262 2.295; H -0.468 4.739 0.874; H 0.504 3.459 1.650; H -0.580 4.474 2.624; H -3.246 0.678 0.534; H -2.745 -0.092 -1.993; H -0.733 1.476 -2.970"}}], "notes_on_the_results": {"doubts": ["The methods disagree on the spin of EtCp⁺: the singlet is lower in ωB97M-V, by up to 0.08 eV. The relaxed EtCp⁺ is taken as the triplet in every method."]}, "run_times": ["ωB97X-D3(BJ) relaxations of a neutral species, with its vibrations, and its single points in four functionals and with spin–orbit coupling, and its ions at that structure, its Hartree–Fock orbitals and its dipole in small fields, in PySCF, 2 runs (16 to 17 atoms): 827 to 939 s each on 8 vCPUs (AMD EPYC).", "CCSD(T) in a quadruple-zeta basis, in PySCF, 3 runs (17 atoms): 1,369 to 6,260 s each on 32 vCPUs (AMD EPYC).", "search over the ions' shapes, conformers and spins, with the learned potential OrbMol-v2, 2 runs (16 to 17 atoms): 71 to 136 s each on 4 vCPUs (AMD EPYC).", "ωB97X-D3(BJ) relaxations of a cation, with its vibrations, and its single points in four functionals and with spin–orbit coupling, in PySCF, 2 runs (16 to 17 atoms): 622 to 878 s each on 8 vCPUs (AMD EPYC).", "ωB97X-D3(BJ) relaxations of an anion, in PySCF (17 atoms): 1,288 s on 8 vCPUs (AMD EPYC).", "ωB97X-D3(BJ) relaxations of a neutral species, with its vibrations, and its single points in four functionals and with spin–orbit coupling, and its ions at that structure, its Hartree–Fock orbitals and its dipole in small fields, in PySCF (1 atoms): 36 s on 4 vCPUs (AMD EPYC).", "CCSD(T) in a quadruple-zeta basis, in PySCF, 3 runs (1 atoms): 9 to 18 s each on 4 vCPUs (AMD EPYC).", "ωB97X-D3(BJ) relaxations of a cation, with its vibrations, and its single points in four functionals and with spin–orbit coupling, in PySCF (1 atoms): 10 s on 4 vCPUs (AMD EPYC).", "ωB97X-D3(BJ) relaxations of an anion, with its vibrations, and its single points in four functionals and with spin–orbit coupling, in PySCF (1 atoms): 19 s on 4 vCPUs (AMD EPYC).", "CCSD(T) in a quadruple-zeta basis, in PySCF, 6 runs (16 atoms): 254 to 2,076 s each on 16 vCPUs (AMD EPYC, Intel Xeon).", "ωB97X-D3(BJ) relaxations of an anion, with its vibrations, and its single points in four functionals and with spin–orbit coupling, in PySCF (16 atoms): 391 s on 8 vCPUs (Intel Xeon)."]}